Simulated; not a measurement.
{"formula": "Ba2MnHfSe5", "space_group": "Cmc2_1", "property": "lattice thermal conductivity", "of": {"temperature_K": 300}, "method": {"name": "the phonons' Boltzmann equation with three-phonon, four-phonon and isotope scattering but none by spins, and wave-like tunnelling between branches, on forces from r²SCAN+rVV10", "program": "The DFT code, phono3py 4.13 and FourPhonon 1.3, with our own scripts for the force constants", "known_error": "In our test of r²SCAN near 300 K on 44 crystals that are bonded in three dimensions, it lay typically 13% above single crystals' measured values and 50% above polycrystals', and one in ten was off by a factor of 2. None of those was a metal or a magnet, or held hydrogen."}, "notes": ["The crystal is taken as perfectly ordered, and any mixing of its elements on one kind of site, as in a solid solution, would usually lower the conductivity, and greatly if their masses differ widely.", "The conductivity is a mean over directions, for the perfect lattice as it is at 0 K, whether or not that survives to this temperature.", "The force constants were fitted to the forces in 40 randomly displaced supercells, with Born charges found by perturbation theory with PBEsol+U, on the crystal as relaxed in that, with a U of 3.9 eV on Mn.", "The strongest bonds set the cubic forces' share, which says little of a loosely held atom.", "The carriers' medians are weighted by the heat that each mode carries, and that of the free path needn't be the product of the other two. These medians follow whichever modes still carry the heat, so more scattering can raise them.", "The carriers' speed along a direction is only its part that way, and the figures that name no direction are of the mean.", "Branches are counted from the lowest at each wavevector.", "The phonons' mesh has 390 wavevectors, and a listed mode's share of the heat is that of all its equivalent wavevectors together. The modes nearest Γ also stand for the longer waves that the mesh misses, so their shares, and those of the lowest frequencies, depend on the mesh.", "Tunnelling between branches is in the conductivity, and is left out of the shares of the heat and of the medians.", "An element's sites are numbered in the order in which the structure lists them.", "The heat capacity and the diffusivity too are the vibrations' alone.", "Wavevectors q are in the reciprocal axes of the conventional cell. After ≡ comes the shortest equivalent one.", "The values leave out spin–orbit coupling.", "The remaining notes are on the crystal's structure and ground state.", "Without a U, the gap in r²SCAN+rVV10 of a compound with moments on an open d shell can be several times too narrow.", "r²SCAN+rVV10 can choose the wrong magnetic order, or give one to a crystal that really has none."], "values": {"conductivity_W_per_m_K": 1.2, "conductivity_by_axis_W_per_m_K": {"a": 2.0, "b": 0.71, "c": 0.88}, "isotopically_pure_conductivity_W_per_m_K": 1.2, "conductivity_in_100_nm_grains_W_per_m_K": 0.93, "conductivity_by_axis_within_one_100_nm_grain_W_per_m_K": {"a": 1.6, "b": 0.53, "c": 0.66}, "frequency_below_which_heat_is_carried_in_100_nm_grains_cm-1": {"50%": 38, "90%": 94}, "percent_of_heat_by_the_lowest_three_branches_in_100_nm_grains": 53, "lattice_thermal_diffusivity_mm2_per_s": 0.84, "isochoric_heat_capacity_MJ_per_m3_K": 1.43, "heat_carriers": {"median_free_path_nm": 21, "median_speed_km_per_s": 1.6, "median_lifetime_ps": 12, "percent_of_heat_capacity_that_carries_half_the_heat": 0.83}, "heat_carriers_along_the_best_direction": {"median_speed_km_per_s": 1.4, "median_lifetime_ps": 9.0, "percent_of_heat_capacity_that_carries_half_the_heat": 0.94}, "heat_carriers_along_the_worst_direction": {"median_speed_km_per_s": 1.2, "median_lifetime_ps": 21, "percent_of_heat_capacity_that_carries_half_the_heat": 0.16}, "frequency_below_which_heat_is_carried_cm-1": {"50%": 30, "90%": 85}, "percent_of_heat_by_frequency_cm-1": {"0 to 20": 29, "20 to 40": 35, "40 to 60": 17, "60 to 80": 7, "80 to 100": 5, "100 to 120": 3, "over 120": 4}, "percent_of_heat_by_branch": {"1": 23, "2": 20, "3": 20, "4": 7, "5": 5, "6": 2, "7 to 54": 24}, "modes_that_carry_the_most_heat": [{"branch": 3, "at": "q = (1/13, 0, 0)", "equivalent_wavevectors": 2, "frequency_cm-1": 24, "speed_km_per_s": 3.8, "lifetime_ps": 24, "percent_of_heat": 2.8}, {"branch": 3, "at": "q = (0, 0, 1/5)", "equivalent_wavevectors": 2, "frequency_cm-1": 16, "speed_km_per_s": 3.2, "lifetime_ps": 42, "percent_of_heat": 2.7}, {"branch": 1, "at": "q = (1/13, 0, 0)", "equivalent_wavevectors": 2, "frequency_cm-1": 14, "speed_km_per_s": 2.2, "lifetime_ps": 67, "percent_of_heat": 2.7}, {"branch": 2, "at": "q = (1/13, 0, 1/5)", "equivalent_wavevectors": 4, "frequency_cm-1": 16, "speed_km_per_s": 2.0, "lifetime_ps": 46, "percent_of_heat": 2.4}, {"branch": 3, "at": "q = (0, 1/3, 1/5)", "equivalent_wavevectors": 4, "frequency_cm-1": 25, "speed_km_per_s": 2.8, "lifetime_ps": 22, "percent_of_heat": 2.2}, {"branch": 1, "at": "q = (0, 0, 1/5)", "equivalent_wavevectors": 2, "frequency_cm-1": 9, "speed_km_per_s": 1.8, "lifetime_ps": 100, "percent_of_heat": 2.1}, {"branch": 1, "at": "q = (1/13, 0, 1/5)", "equivalent_wavevectors": 4, "frequency_cm-1": 15, "speed_km_per_s": 1.8, "lifetime_ps": 49, "percent_of_heat": 2.1}, {"branch": 3, "at": "q = (0, 1/3, 0)", "equivalent_wavevectors": 2, "frequency_cm-1": 18, "speed_km_per_s": 2.8, "lifetime_ps": 32, "percent_of_heat": 2.0}], "heat_capacity_weighted_anharmonic_linewidth_percent_of_frequency": 2.6, "cubic_forces_at_classical_thermal_displacements_percent_of_harmonic": 20, "four_phonon_percent_of_heat_carrying_phonons_scattering": 9, "tunnelling_percent_of_conductivity": 12}, "structure": {"cell": {"a": 4.145, "b": 18.507, "c": 13.122}, "sites": [["Ba", "4a", 0, 0.1116, 0], ["Ba", "4a", 0, 0.1272, 0.3743], ["Mn", "4a", 0, 0.4386, 0.2429], ["Hf", "4a", 0, 0.2077, 0.6676], ["Se", "4a", 0, 0.0624, 0.6364], ["Se", "4a", 0, 0.2866, 0.0337], ["Se", "4a", 0, 0.3052, 0.3081], ["Se", "4a", 0, 0.3475, 0.6835], ["Se", "4a", 0, 0.5006, 0.4074]], "relaxed_in": "r²SCAN+rVV10", "starting_structure": "a calculated one from the Alexandria database"}, "ground_state": {"method": "r²SCAN+rVV10", "program": "dft", "energy_above_hull_meV_per_atom": 34, "magnetic_order": "antiferromagnetic"}, "notes_on_the_results": {"notes": ["The forces are those of the antiferromagnetic state that was calculated, at 0 K. Its spins then have less symmetry than the crystal, so the fit averages the force constants over their domains, and misses the harmonic forces by 0.3%. Heat that the spins carry is left out, and so is their scattering of phonons. That scattering would lower the lattice's part, above all where the spins are disordered. In our test at 300 K, MnF₂, MnO and MnTe, and NiO and Fe₂O₃ with a U, came out at 0.7 to 1.4 times their measured conductivities, but Cr₂O₃ at 3.4 times.", "The conductivity would be 10% higher without four-phonon scattering, and 2% lower in the relaxation-time approximation.", "Our own correction for the longest sound waves, which phono3py's mesh samples poorly, gives 13% of the conductivity.", "The grains' walls are taken to scatter every phonon. The conductivity in grains includes 0.14 W/(m K) of tunnelling, which was calculated again with the walls' scattering added to the modes' widths. The values by axis within one grain include tunnelling.", "Tunnelling isn't calculated again for the mean values without four-phonon scattering and with one isotope of each element, but is held at 0.14 W/(m K).", "By the fitted force constants, the lowest optical mode at Γ is 33 cm⁻¹, with 45% of its kinetic energy on Se (15% on Se1 and 13% on Se2), 29% on Ba (18% on Ba1 and 11% on Ba2) and 22% on Hf; and the lowest mode of the waves that double the cell, at the zone-boundary point q = (1, 0, 0) ≡ (0, 1, 0), is 21 cm⁻¹, moving the atoms mostly along c, with 44% of its kinetic energy on Ba (25% on Ba2 and 19% on Ba1), 33% on Se (11% on Se4 and 11% on Se2) and 22% on Hf. Under 40 cm⁻¹ the fit can be off by tens of cm⁻¹, and can hide a weak instability. A mode can be low because its atoms are heavy, so these shares needn't show which atom is held most loosely.", "A separate calculation of its harmonic spectrum, by frozen waves, found no imaginary mode at its own wavevectors."]}, "run_times": {"this_property": ["Drawing of randomly displaced supercells: 3 s on 4 vCPUs (AMD EPYC).", "r²SCAN+rVV10 single point, 44 runs (spin-polarised): from 76 s (108 atoms, 4 k-points) to 20 min (180 atoms, 2×2×2 k-mesh) on 16 vCPUs, summing to 2.6 h.", "PBEsol+U single point, 3 runs (36 atoms, spin-polarised): from 33 s (12 k-points) to 43 s (48 k-points) on 16 vCPUs, summing to 1.9 min.", "PBEsol+U relaxation (36 atoms, 24 k-points, spin-polarised, 6 steps): 33 s on 16 vCPUs (AMD EPYC).", "PBEsol+U single point with band energies, 2 runs (36 atoms, 40 k-points, spin-polarised): 56 s (bands at 25 k-points) and 5.6 min (bands at 78 k-points) on 16 vCPUs.", "PBEsol+U DFPT permittivity and Born charges with their ground state (36 atoms, 40 k-points, spin-polarised): 4.4 h on 32 vCPUs (Intel Xeon).", "phono3py and FourPhonon, phonon Boltzmann transport with three-phonon scattering and randomly sampled four-phonon processes, after a fit of force constants to given forces (18 atoms, 390 three-phonon q-points): 3.7 min on 16 vCPUs (AMD EPYC).", "Together these used 185 vCPU-hours."]}}